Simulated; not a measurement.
{"formula": "Hf3Se", "space_group": "I-4", "property": "electric field gradients and quadrupole couplings", "method": {"name": "r²SCAN", "program": "dft", "known_error": "In our tests on 74 crystals, 83 quadrupole couplings of various elements lay typically 10% from the measured ones, and within 25% four times in five, though small ones can be far off."}, "notes": ["The gradients are for atoms at rest. Vzz is the tensor's principal value of largest size. A coupling is the size of eQVzz/h, for the isotope's tabulated quadrupole moment Q (Stone, IAEA, INDC(NDS)-0833, 2021). A site's number counts its element's sites in the structure's order.", "Spin–orbit coupling is left out, which can move the gradients at and beside Hf. In our tests it moved some heavy elements' by next to nothing, and Bi's in Bi₂Se₃ by over half."], "caution": "Some of these results are doubtful; see the notes after them.", "structure": {"cell": {"a": 10.959, "c": 5.318}, "sites": [["Hf", "8g", 0.0201, 0.1382, 0.2299], ["Hf", "8g", 0.085, 0.6034, 0.0315], ["Hf", "8g", 0.1825, 0.717, 0.5025], ["Se", "8g", 0.0363, 0.2109, 0.7258]], "relaxed_in": "r²SCAN", "starting_structure": "a calculated one from the Alexandria database"}, "values": {"sites": {"Hf1": {"Vzz_1e21_V_per_m2": -23.8, "asymmetry": 0.53, "Vzz_axis": "at 59° to its shortest bond (to Se)", "isotope": "177Hf", "quadrupole_coupling_size_MHz": 1941, "highest_NQR_line_MHz": 403}, "Hf2": {"Vzz_1e21_V_per_m2": -9.59, "asymmetry": 0.96, "Vzz_axis": "at 26° to its shortest bond (to Se)", "isotope": "177Hf", "quadrupole_coupling_size_MHz": 782, "highest_NQR_line_MHz": 151}, "Hf3": {"Vzz_1e21_V_per_m2": -20.3, "asymmetry": 0.46, "Vzz_axis": "towards a neighbouring Hf", "isotope": "177Hf", "quadrupole_coupling_size_MHz": 1657, "highest_NQR_line_MHz": 347}, "Se": {"Vzz_1e21_V_per_m2": 3.67, "asymmetry": 1.0}}}, "ground_state": {"method": "r²SCAN", "program": "dft", "energy_above_hull_meV_per_atom": 77, "magnetic_order": "none"}, "notes_on_the_results": {"notes": ["At Se, a coarser mesh of k-points may change the gradient by up to a quarter, or by 0.04 × 10²¹ V/m² where it is small.", "Where the asymmetry is near 1, Vzz's sign and axis say little."]}, "run_times": {"this_property": ["r²SCAN single point with electric field gradients, 2 runs (16 atoms): 25 s (320 k-points) and 2.0 min (648 k-points) on 16 vCPUs."]}}